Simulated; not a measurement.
{"formula": "AlICl6", "space_group": "P2_1", "property": "point defect", "of": {"defect": "S on Cl's site", "site": ["Cl", "2a", 0.3053, 0.714, 0.4681]}, "method": {"name": "r²SCAN+rVV10 supercell at one k-point, searched from several starting structures in PBEsol, corrected for its size, and set against HSE06's band edges", "program": "VASP 6.6.1, with our DFT code for the band edges and the permittivity, and pydefect 0.10.1 for the correction", "known_error": "Twenty-four acceptors' levels were 0.26 eV from measured ones on average, and mostly too deep; formation energies were 0.5 eV off for Schottky and Frenkel pairs, nearly all in halides, and a like calculation of neutral oxygen vacancies was 0.8 eV off."}, "notes": ["Only the nearest neighbours are listed, so longer bonds may be left out.", "The remaining notes are on the crystal's structure and ground state.", "The gap of a halide in r²SCAN+rVV10 is typically 25 to 35% too narrow, by our tests.", "With spin–orbit coupling a gap in r²SCAN+rVV10 is usually too narrow, so it needn't be nearer the real one than the gap without."], "caution": "Some of these results are doubtful; see the notes after them.", "values": {"stable_charges": null, "transition_levels": null, "formation_energy_with_fermi_level_at_valence_band_top_eV": null, "formation_energy_with_fermi_level_in_mid_gap_eV": null}, "structure": {"cell": {"a": 6.052, "b": 10.849, "c": 6.981, "beta": 97.88}, "sites": [["Al", "2a", 0.0867, 0, 0.0215], ["I", "2a", 0.4856, 0.3422, 0.3062], ["Cl", "2a", 0.1888, 0.1272, 0.8224], ["Cl", "2a", 0.1932, 0.8138, 0.9521], ["Cl", "2a", 0.1998, 0.04, 0.315], ["Cl", "2a", 0.2005, 0.3868, 0.4915], ["Cl", "2a", 0.2778, 0.4924, 0.0007], ["Cl", "2a", 0.3053, 0.714, 0.4681]], "relaxed_in": "r²SCAN+rVV10", "starting_structure": "a measured one from the Crystallography Open Database"}, "ground_state": {"method": "r²SCAN+rVV10", "program": "our DFT code", "energy_above_hull_meV_per_atom": 9, "magnetic_order": "none"}, "notes_on_the_results": {"notes": ["Charges from +1 to −1 were calculated, in a supercell of 48 atoms whose images lie 9.8 Å apart. There, at one k-point, VASP relaxed nine defect structures with PBEsol, and then, with r²SCAN+rVV10, the best at each charge that the defect held. A relaxation stops, often at its first step in the second functional, once it is predicted to gain under 4 meV more in the first or 8 meV in the second, and that gain is counted. One that runs out of steps may have up to 50 meV left. The size correction (after Kumagai and Oba) uses a static permittivity of 4.1 to 7.1 by axis. Of three sites it is on the one that is lowest at a charge of −1, by 0.93 and 0.98 eV in PBEsol. Its other charges were started only there, and on another site its levels may differ. Of the six sites that Cl has, only three were calculated.", "The band edges are HSE06's, by our DFT code, 3.4 eV apart. Aligned by the mean electrostatic potential, HSE06's valence-band top lies 0.61 eV below r²SCAN+rVV10's, and its conduction-band bottom 0.29 eV above r²SCAN+rVV10's, whose gap is 2.52 eV with the supercell's settings. These values leave out spin–orbit coupling, which narrows the ground state's gap by 0.12 eV. Unless it is said below, a deep level stays put while those edges move, so its depth changes by that edge's shift.", "The defect's levels aren't settled, since at a charge of +1 the whole cell rearranged. Started from the same rearrangement, the perfect supercell gains nothing that matters in PBEsol, so the rearrangement is the defect's own, and reaches too far for this cell.", "The study goes on without counting those runs of the defect, so none of the numbers below is settled. As the Fermi level rises through the gap, the defect's charge goes from 0 to −1. (0/−1) lies 2.00 eV above the valence-band top and 1.42 eV below the conduction-band bottom: its hole traps itself on a single I (one with 2 Cl neighbours). That comes from the closed shell's own orbital, counted from the band edge, which avoids the self-interaction that spreads such a carrier. This level moves with that edge, so HSE06's shift is no part of its depth. A missing state could only deepen the acceptor level.", "At a charge of −1, it has 1 Cl at 2.03 Å and 1 I at 2.35 Å, where Cl had 1 I at 2.34 Å, and lies 0.5 Å off the site, and one Cl atom has moved 1.6 Å towards the defect's site. At a charge of 0 the defect has the trapped hole. 57% of its orbital is on one I, with 36% in all on two Cl nearby. The I's 2 bonds to Cl, of 2.37 to 2.94 Å, shorten by between 0.05 and 0.12 Å.", "Formation energy, not settled: 2.47 eV with the Fermi level in mid-gap (2.47 eV at the valence-band top and 1.05 eV at the conduction-band bottom), under the conditions of growth that favour the defect most, with chemical potentials, counted from the elements at 0 K, of −1.55 eV for S and −0.12 eV for Cl, in equilibrium with I₂ gas at 1000 K and 1 bar, solid AlCl₃ from the Materials Project and solid AlSCl₇ from the Materials Project. By these energies the crystal can't form from Cl₂ and I₂ at 1000 K and 1 bar (−1.20 eV for Cl and −1.06 eV for I), so, of the growths that its competing phases allow, the one that needs the least of those gases is taken, whether or not it is the best. These energies put the crystal 9 meV per atom above its competing phases, which is within the functional's error, so the chemical potentials are those at which those phases coexist.", "At a charge of 0 the defect can capture an electron from the conduction-band bottom, which frees 1.42 eV. Its luminescence isn't settled, since its levels aren't, so these numbers are only for information. The atoms then move, by 6.7 amu^½ Å in mass-weighted distance, and give 0.78 eV to phonons, so the emission peaks at 0.65 eV. Of that relaxation, 0.32 eV is the correction for the cell's size, mostly for the ions' polarisation beyond it. The motion and its forces are only those within the cell. By the forces that set off that motion, the phonons' mean energy is 29 meV, and so the Huang–Rhys factor is 27. That makes the band 0.36 eV wide at half its height in the cold, and 0.50 eV at 300 K. The two states' parabolas cross 0.13 eV up, which is the classical barrier to capture without light. Any error in HSE06's gap passes into these energies.", "At a charge of +1 at least one starting structure didn't settle, or rearranged the whole cell, and is left out.", "These further numbers aren't settled. A state at a charge of +1 isn't counted, since the whole cell rearranged. If it is counted, then by r²SCAN+rVV10's own states, at +1, 0 and −1, without the trapped one, (+1/0) lies 0.27 eV above the valence-band top."]}, "run_times": {"this_property": ["Our DFT code, r²SCAN single point (16 atoms, 24 k-points): 13 s on 4 vCPUs (Intel Xeon).", "Our DFT code, r²SCAN single point (16 atoms, 90 k-points): 26 s on 16 vCPUs (Intel Xeon).", "Our DFT code, r²SCAN single point with band energies (16 atoms, 24 k-points, bands at 79 k-points): 21 s on 16 vCPUs (Intel Xeon).", "Our DFT code, r²SCAN single point with band energies, 2 runs (16 atoms): 25 s (48 k-points, bands at 4 k-points) and 28 s (24 k-points, bands at 15 k-points) on 4 vCPUs (Intel Xeon).", "Our DFT code, HSE06 single point with band energies (16 atoms, 24 k-points, bands at 3 k-points): 2.2 min on 16 vCPUs (Intel Xeon).", "Our DFT code, r²SCAN DFPT Γ-point phonons, permittivity and Born charges with their ground state (16 atoms, 40 k-points, 192-point k-mesh for the field's response in a reduced basis): 22 min on 16 vCPUs (Intel Xeon).", "pydefect, finite-size charge corrections, 13 runs: 2 to 3 s each on 4 vCPUs, summing to 31 s.", "Its runs, timed or not, include those on the perfect crystal, and any on an element, but not those behind its hull of competing phases."]}}